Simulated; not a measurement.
{"formula": "Ba3Ge2P4", "space_group": "C2/c", "property": "electric field gradients and quadrupole couplings", "method": {"name": "r²SCAN+rVV10", "program": "dft", "known_error": "In our tests on 74 crystals, 83 quadrupole couplings of various elements lay typically 10% from the measured ones, and within 25% four times in five, though small ones can be far off."}, "notes": ["The gradients are for atoms at rest. Vzz is the tensor's principal value of largest size. A coupling is the size of eQVzz/h, for the isotope's tabulated quadrupole moment Q (Stone, IAEA, INDC(NDS)-0833, 2021). A site's number counts its element's sites in the structure's order."], "caution": "Some of these results are doubtful; see the notes after them.", "structure": {"cell": {"a": 9.5, "b": 17.186, "c": 7.557, "beta": 122.03}, "sites": [["Ba", "4e", 0, 0.0578, 0.25], ["Ba", "4e", 0, 0.5648, 0.25], ["Ba", "4e", 0, 0.8093, 0.25], ["Ge", "8f", 0.154, 0.3203, 0.3452], ["P", "8f", 0.2449, 0.1978, 0.2912], ["P", "8f", 0.2448, 0.4294, 0.2547]], "relaxed_in": "r²SCAN+rVV10", "starting_structure": "a guess, made by putting other elements into another crystal's structure, and relaxing or resizing it with learned potentials"}, "values": {"sites": {"Ba1": {"Vzz_1e21_V_per_m2": -6.68, "asymmetry": 0.7, "Vzz_axis": "towards a neighbouring P", "isotope": "137Ba", "quadrupole_coupling_size_MHz": 38.1, "highest_NQR_line_MHz": 20.5}, "Ba2": {"Vzz_1e21_V_per_m2": -8.46, "asymmetry": 0.09, "Vzz_axis": "towards a neighbouring P", "isotope": "137Ba", "quadrupole_coupling_size_MHz": 48.3, "highest_NQR_line_MHz": 24.2}, "Ba3": {"Vzz_1e21_V_per_m2": 11.7, "asymmetry": 0.73, "Vzz_axis": "towards a neighbouring P", "isotope": "137Ba", "quadrupole_coupling_size_MHz": 66.5, "highest_NQR_line_MHz": 36.1}, "Ge": {"Vzz_1e21_V_per_m2": -4.82, "asymmetry": 0.89, "isotope": "73Ge", "quadrupole_coupling_size_MHz": 22.8, "highest_NQR_line_MHz": 3.55}, "P1": {"Vzz_1e21_V_per_m2": -8.82, "asymmetry": 0.5}, "P2": {"Vzz_1e21_V_per_m2": 8.46, "asymmetry": 0.03}}}, "ground_state": {"method": "r²SCAN+rVV10", "program": "dft", "energy_above_hull_meV_per_atom": 5, "magnetic_order": "none"}, "notes_on_the_results": {"notes": ["Where the asymmetry is near 1, Vzz's sign and axis say little.", "The remaining notes are on the crystal's structure and ground state.", "At its size, the gap in r²SCAN+rVV10 is typically 20 to 40% too narrow, by our tests, and can be under half the real one."]}, "run_times": {"this_property": ["r²SCAN+rVV10 single point with electric field gradients (18 atoms, 80 k-points): 14 s on 16 vCPUs (AMD EPYC)."]}}